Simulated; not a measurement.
{"material": "amorphous SiO₂/largely crystalline HfO₂ with an oxide layer of Pm, at 10.9×10¹⁴ cations/cm²", "family": "thinner and thicker dipole layers between amorphous silica and largely crystalline hafnia", "design": {"dopant": "Pm", "codopant": null, "share": 50, "cations": 12}, "added_cations_1e14_per_cm2": {"Pm": 10.88}, "method": "Learned potentials made this structure. NEP89 quenched the two films, and PET-MAD relaxed them, and then, with every mass set to 25 u, melted the middle of the stack at 5000 K, held it at 3200 K for 4.5 ps, cooled it to 1400 K in 9 ps and then to 100 K, and relaxed it. r²SCAN in our DFT code at 500 eV (PAW, Γ point, dipole correction) then relaxed it for up to 12 steps, towards 0.12 eV/Å. Atoms tagged 0 stayed where the potentials put them, and those tagged 2 moved as one body. The undoped stacks' and crystalline oxides' values were calculated beforehand in our DFT code, with the same PAW files. A threshold shift is the vacuum step of a blank, which is the same stack with a layer of HfO₂, less this stack's. The learned potential is poor for open 4f shells, so it melted La in place of Pm, and only the DFT relaxation tells the two apart. There Pm is trivalent, with its 4f electrons held in the core, so their levels are left out of the gap. The blank's layer has as many cations as this one. What HSE06 adds to the blank is taken from a blank with eight. No cell was tested for whether bonds still join the silica to the hafnia.", "check_against_measurements": "At this dose the method failed its check. With La, Al and Y, mean shifts from the blank were 0.37 V off, where predicting no shift gives 0.29, though the three came out in the measured order. From the stack with no layer, which wasn't the check's zero, they were 0.20 V off. The measured values were interpolated or scaled from other doses, and the other elements and quantities are unchecked at this one. No measured shift was compared for Pm.", "limits": "There is no silicon channel, gate metal or fixed charge, and the layer was put at the interface by hand. The potentials have no explicit long-range electrostatics. PET-MAD's energies favour large dipoles more than r²SCAN's do, so it probably exaggerates differences between layers. The slab's free faces can set its gap. The melt's height is fixed by an assumed volume for each oxide, which the added thickness mostly repeats.", "note": "This is one small glass. Its step scatters from glass to glass by 0.6 to 1.2 V, depending on the layer, so only the mean of many is a prediction. A state's shares are as our DFT code divides it among the atoms, and another division would give other shares.", "caution": "Some of these results are doubtful; see the notes after them.", "zero_of_the_shifts": "The blank only adds HfO₂ to HfO₂, which should shift nothing, yet its vacuum step lies 0.41 ± 0.05 V from that of the stack with no layer, for an unknown cause. So the zero of these shifts is unsure by about that much, and those from the blank were mostly more negative than the measured ones.", "threshold_shift_of_all_cells_V": {"mean": -0.833, "standard_error": 0.078, "cells": 128, "mean_from_the_stack_with_no_layer": -0.423}, "r2SCAN": {"vacuum_step_hafnia_less_silica_eV": -2.034, "slab_gap_eV": 4.207, "highest_filled_state_shares": {"Si": 0.03, "O": 0.96, "Hf": 0.0, "Pm": 0.01}, "lowest_empty_state_shares": {"Si": 0.0, "O": 0.44, "Hf": 0.51, "Pm": 0.05}, "threshold_shift_V": 0.063, "largest_force_left_eV_per_angstrom": 0.106, "dopants": {"Pm": {"effective_coordination_number": 5.31, "oxygen_bond_angstrom": 2.363, "share_of_its_oxygens_on_Si": 0.45, "share_of_its_oxygens_on_Hf": 0.55}}, "Si_O_Si_bridges": 39, "oxygens_on_one_Si": 18, "O_O_bonds": 0}, "structure_from_the_learned_potentials": {"cell_angstrom": [10.5, 10.5, 31.0], "elements": "Si O Si O O Si Si O Si O O O O Si O Si O O O O Si O Si O O Si Si Si O O O O Si O O Si O O O Si O O O Si O Si O O O O O O O Si Si O O O O O O O Si Si Si O Si O O Si O O O Hf O O O Hf Hf O Hf O O O O O O O O O O Hf O O O Hf O O O Hf O O O O O Hf O O O Hf O Hf O Hf Hf O Hf O O O O O Hf Hf O Hf Hf O O O Hf O Hf Hf O O Hf O O O Hf O Hf Hf Pm O O O O O O O O O Pm O Pm Pm O Pm Pm Pm O O O O O Pm Pm Pm O O Pm Pm", "tags": "000011000110111111111010000111101010110101001101010011001110000000001100122111212212122122211111112122112221221221221211122211112212211221222111111111111111111111111111111111", "positions_angstrom": [[4.75, 7.036, 8.749], [2.42, 5.132, 6.004], [0.911, 1.338, 6.268], [9.968, 1.146, 5.499], [8.201, 10.013, 11.772], [7.147, 5.489, 9.36], [4.015, 5.354, 6.381], [6.361, 6.863, 8.959], [9.177, 10.267, 5.932], [8.18, 5.792, 10.578], [1.846, 8.801, 16.516], [8.077, 5.046, 8.102], [9.578, 3.879, 13.326], [4.184, 0.588, 11.148], [8.747, 1.952, 17.274], [9.237, 7.645, 14.986], [2.737, 4.372, 10.569], [7.641, 7.903, 14.803], [4.515, 0.963, 9.592], [4.209, 7.246, 10.281], [1.705, 4.834, 9.452], [4.184, 5.686, 7.99], [4.244, 8.061, 11.688], [8.884, 2.545, 8.214], [4.571, 6.675, 5.593], [6.017, 2.934, 6.356], [1.333, 4.062, 6.597], [8.043, 1.321, 15.966], [10.078, 7.409, 9.776], [2.64, 5.777, 15.968], [1.591, 8.998, 9.802], [9.097, 10.41, 7.572], [8.137, 3.098, 13.237], [2.568, 8.235, 5.612], [2.812, 8.174, 12.435], [8.727, 3.839, 7.241], [9.73, 8.003, 16.496], [7.064, 1.088, 9.843], [7.56, 3.459, 6.152], [9.759, 6.032, 10.575], [10.188, 4.301, 6.604], [0.645, 0.7, 17.238], [1.618, 2.688, 5.762], [0.97, 7.788, 8.965], [1.842, 6.411, 9.011], [8.248, 0.863, 10.922], [4.386, 8.223, 7.689], [8.272, 2.085, 11.99], [6.209, 0.022, 7.608], [9.662, 0.822, 10.052], [0.701, 8.116, 7.43], [10.209, 9.089, 5.412], [0.135, 4.79, 10.005], [10.27, 5.336, 13.452], [6.171, 10.5, 5.978], [0.667, 1.459, 7.868], [6.113, 4.428, 9.929], [1.347, 5.381, 13.746], [1.949, 3.271, 15.06], [5.818, 1.536, 5.517], [7.659, 10.104, 5.402], [1.819, 3.884, 8.118], [4.148, 8.184, 6.066], [5.887, 1.155, 8.718], [1.2, 8.951, 6.126], [4.926, 4.071, 5.964], [9.696, 1.158, 8.458], [5.078, 9.391, 5.477], [6.895, 4.099, 13.079], [2.531, 4.742, 14.692], [1.77, 10.483, 6.138], [5.759, 2.565, 7.927], [8.192, 9.848, 18.834], [4.284, 2.485, 25.173], [0.283, 9.489, 23.585], [4.494, 9.969, 17.526], [3.967, 3.189, 21.003], [0.65, 9.445, 21.235], [6.95, 7.735, 24.071], [4.484, 0.723, 21.552], [4.286, 5.984, 25.172], [3.14, 0.736, 25.595], [6.601, 4.777, 16.768], [5.583, 7.734, 25.543], [1.463, 2.899, 20.051], [0.286, 5.987, 23.585], [5.534, 9.488, 23.587], [7.886, 2.288, 14.659], [0.331, 4.235, 25.54], [8.06, 2.485, 23.782], [8.062, 5.986, 23.78], [4.996, 1.425, 17.733], [4.3, 6.07, 20.766], [4.646, 9.995, 14.438], [1.544, 7.736, 21.988], [2.716, 4.752, 20.48], [7.052, 0.627, 21.853], [6.789, 5.821, 19.424], [8.39, 4.235, 25.593], [10.47, 6.267, 21.536], [5.531, 2.486, 23.586], [3.142, 7.736, 25.594], [2.63, 9.808, 20.424], [0.569, 9.485, 19.147], [0.28, 2.484, 23.582], [9.535, 2.484, 25.17], [3.139, 4.236, 25.598], [6.822, 7.735, 21.933], [5.581, 4.234, 25.542], [9.538, 9.484, 25.173], [1.333, 0.891, 21.922], [9.535, 5.984, 25.17], [0.334, 0.736, 25.542], [5.835, 2.227, 21.318], [1.699, 4.236, 24.069], [2.812, 9.486, 23.783], [0.332, 9.881, 15.655], [5.534, 5.985, 23.585], [9.425, 2.358, 19.734], [9.476, 8.001, 21.147], [1.116, 6.019, 19.967], [8.392, 0.737, 25.597], [4.286, 9.486, 25.172], [6.949, 0.735, 24.072], [5.232, 7.31, 16.155], [7.789, 9.424, 20.881], [2.588, 9.553, 18.308], [1.388, 4.373, 22.023], [2.809, 2.486, 23.784], [2.813, 5.984, 23.783], [2.856, 1.443, 20.692], [5.582, 0.737, 25.544], [1.698, 0.735, 24.068], [9.697, 0.588, 18.792], [10.379, 4.614, 17.613], [8.061, 9.486, 23.789], [1.7, 7.735, 24.069], [9.524, 0.127, 20.902], [8.392, 7.733, 25.597], [0.333, 7.737, 25.541], [6.948, 4.235, 24.069], [9.398, 4.593, 21.208], [6.204, 5.893, 21.274], [10.443, 2.895, 21.398], [3.417, 8.113, 14.819], [3.124, 1.228, 18.713], [6.049, 9.042, 19.837], [5.292, 7.489, 12.825], [10.244, 8.542, 14.071], [4.926, 1.648, 12.159], [8.858, 0.017, 15.472], [1.564, 0.042, 14.29], [4.031, 2.382, 16.409], [9.402, 6.039, 14.666], [3.43, 1.479, 14.185], [4.868, 9.582, 11.406], [1.637, 2.964, 17.383], [4.723, 4.033, 11.542], [6.688, 4.064, 21.886], [4.791, 5.848, 17.937], [4.408, 8.819, 21.464], [0.918, 9.55, 11.852], [6.032, 2.278, 19.294], [6.582, 0.772, 16.497], [3.15, 7.708, 18.569], [2.953, 4.594, 18.522], [2.663, 0.596, 11.671], [6.571, 8.937, 17.39], [8.276, 4.072, 18.43], [1.01, 6.601, 17.669], [10.113, 6.274, 12.146], [3.973, 4.672, 13.933], [6.613, 9.538, 13.357], [6.398, 5.684, 14.723]]}, "structure_after_r2SCAN": {"cell_angstrom": [10.5, 10.5, 31.0], "elements": "Si O Si O O Si Si O Si O O O O Si O Si O O O O Si O Si O O Si Si Si O O O O Si O O Si O O O Si O O O Si O Si O O O O O O O Si Si O O O O O O O Si Si Si O Si O O Si O O O Hf O O O Hf Hf O Hf O O O O O O O O O O Hf O O O Hf O O O Hf O O O O O Hf O O O Hf O Hf O Hf Hf O Hf O O O O O Hf Hf O Hf Hf O O O Hf O Hf Hf O O Hf O O O Hf O Hf Hf Pm O O O O O O O O O Pm O Pm Pm O Pm Pm Pm O O O O O Pm Pm Pm O O Pm Pm", "tags": "000011000110111111111010000111101010110101001101010011001110000000001100122111212212122122211111112122112221221221221211122211112212211221222111111111111111111111111111111111", "positions_angstrom": [[4.75, 7.036, 8.749], [2.42, 5.132, 6.004], [0.911, 1.338, 6.268], [9.968, 1.146, 5.499], [8.118, 10.291, 11.935], [7.127, 5.477, 9.351], [4.015, 5.354, 6.381], [6.361, 6.863, 8.959], [9.177, 10.267, 5.932], [8.163, 5.789, 10.569], [1.783, 8.888, 16.112], [8.077, 5.046, 8.102], [9.519, 3.998, 13.267], [4.068, 0.651, 11.013], [8.494, 2.071, 16.92], [9.069, 7.82, 14.744], [2.696, 4.35, 10.585], [7.472, 8.176, 14.68], [4.453, 0.98, 9.482], [4.203, 7.272, 10.278], [1.688, 4.827, 9.448], [4.184, 5.686, 7.99], [4.179, 8.155, 11.633], [8.884, 2.545, 8.214], [4.571, 6.675, 5.593], [6.017, 2.934, 6.356], [1.333, 4.062, 6.597], [7.906, 1.343, 15.62], [10.024, 7.406, 9.66], [2.756, 5.801, 15.834], [1.576, 8.996, 9.794], [9.097, 10.41, 7.572], [8.07, 3.254, 13.021], [2.568, 8.235, 5.612], [2.746, 8.244, 12.384], [8.727, 3.839, 7.241], [9.689, 7.988, 16.232], [7.021, 1.065, 9.849], [7.56, 3.459, 6.152], [9.74, 6.035, 10.466], [10.188, 4.301, 6.604], [0.482, 0.958, 16.787], [1.618, 2.688, 5.762], [0.97, 7.788, 8.965], [1.844, 6.412, 9.044], [8.233, 0.994, 10.904], [4.386, 8.223, 7.689], [8.282, 2.412, 11.67], [6.209, 0.022, 7.608], [9.644, 0.788, 10.05], [0.701, 8.116, 7.43], [10.209, 9.089, 5.412], [0.096, 4.772, 9.924], [10.127, 5.49, 13.36], [6.171, 10.5, 5.978], [0.667, 1.459, 7.868], [6.064, 4.444, 9.909], [1.107, 5.727, 13.967], [1.992, 3.427, 14.619], [5.818, 1.536, 5.517], [7.659, 10.104, 5.402], [1.819, 3.884, 8.118], [4.148, 8.184, 6.066], [5.887, 1.155, 8.718], [1.2, 8.951, 6.126], [4.926, 4.071, 5.964], [9.696, 1.158, 8.458], [5.078, 9.391, 5.477], [6.807, 4.243, 12.942], [2.5, 4.948, 14.445], [1.77, 10.483, 6.138], [5.759, 2.565, 7.927], [8.168, 9.921, 18.397], [4.196, 2.476, 24.669], [0.196, 9.48, 23.081], [4.469, 9.925, 17.209], [3.842, 3.168, 20.597], [0.613, 9.465, 20.736], [6.862, 7.726, 23.566], [4.423, 0.719, 21.037], [4.199, 5.975, 24.668], [3.053, 0.727, 25.091], [6.564, 4.858, 16.344], [5.495, 7.725, 25.038], [1.297, 2.825, 19.532], [0.198, 5.978, 23.08], [5.446, 9.479, 23.082], [7.781, 2.224, 14.271], [0.243, 4.226, 25.035], [7.972, 2.476, 23.277], [7.974, 5.976, 23.275], [4.868, 1.414, 17.264], [4.3, 6.061, 20.23], [4.39, 10.11, 14.256], [1.469, 7.722, 21.49], [2.701, 4.776, 20.002], [6.966, 0.62, 21.352], [6.809, 5.809, 18.943], [8.302, 4.226, 25.088], [10.443, 6.283, 21.01], [5.444, 2.477, 23.082], [3.054, 7.727, 25.09], [2.623, 9.746, 19.995], [0.547, 9.656, 18.672], [0.193, 2.475, 23.078], [9.448, 2.475, 24.665], [3.052, 4.227, 25.093], [6.757, 7.751, 21.448], [5.494, 4.225, 25.038], [9.451, 9.475, 24.669], [1.302, 0.864, 21.454], [9.447, 5.975, 24.666], [0.246, 0.727, 25.038], [5.749, 2.24, 20.809], [1.611, 4.226, 23.565], [2.724, 9.477, 23.278], [0.245, 10.006, 15.359], [5.447, 5.976, 23.081], [9.155, 2.469, 19.332], [9.438, 8.032, 20.615], [1.074, 6.002, 19.424], [8.305, 0.728, 25.093], [4.198, 9.477, 24.667], [6.861, 0.726, 23.567], [5.217, 7.373, 15.918], [7.789, 9.446, 20.395], [2.6, 9.482, 17.926], [1.316, 4.38, 21.505], [2.722, 2.477, 23.28], [2.725, 5.975, 23.278], [2.768, 1.444, 20.193], [5.494, 0.728, 25.04], [1.611, 0.726, 23.563], [9.602, 0.748, 18.37], [10.4, 4.624, 17.113], [7.973, 9.477, 23.284], [1.613, 7.726, 23.564], [9.491, 0.204, 20.47], [8.304, 7.724, 25.092], [0.245, 7.728, 25.036], [6.86, 4.226, 23.564], [9.321, 4.656, 20.746], [6.197, 5.902, 20.768], [10.321, 2.923, 20.904], [3.447, 8.121, 14.65], [3.01, 1.219, 18.224], [6.039, 9.007, 19.362], [5.253, 7.671, 12.798], [10.084, 8.65, 13.795], [4.748, 1.765, 12.034], [8.761, 0.021, 15.308], [1.262, 0.257, 13.911], [3.877, 2.328, 15.936], [8.996, 6.224, 14.325], [3.16, 1.482, 13.824], [4.796, 9.677, 11.332], [1.664, 3.009, 16.936], [4.684, 4.085, 11.504], [6.598, 4.064, 21.4], [4.77, 5.839, 17.55], [4.48, 8.928, 20.991], [0.85, 9.582, 11.776], [5.87, 2.293, 18.807], [6.44, 0.718, 16.028], [3.058, 7.612, 18.096], [3.063, 4.429, 18.126], [2.549, 0.619, 11.519], [6.537, 9.007, 17.015], [8.283, 4.186, 17.873], [0.992, 6.61, 17.186], [10.193, 6.332, 11.996], [3.866, 5.138, 13.574], [6.398, 9.736, 13.271], [6.391, 5.95, 14.42]]}, "notes_on_the_results": {"known_limit": "Where our DFT code holds a lanthanide's 4f shell in the core, it uses pslibrary's PAW files with an added f projector. That projector was set by agreement with VASP, so a repeat in VASP isn't wholly independent. "}, "run_times": ["melt and quench of 2 cells with the learned potential PET-MAD, 64 runs (174 atoms): 4,081 to 6,000 s each on 4 vCPUs (AMD EPYC).", "r²SCAN relaxation in our DFT code, 128 runs (174 atoms): 169 to 997 s each on 16 vCPUs (AMD EPYC, Intel Xeon).", "HSE06 single point in our DFT code, 4 runs (174 atoms): 548 to 1,548 s each on 16 vCPUs (AMD EPYC, Intel Xeon)."]}